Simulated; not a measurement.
{"material": "amorphous SiO₂/largely crystalline HfO₂ with an oxide layer of 75% Ti and 25% Ta", "family": "dipole layers between amorphous silica and largely crystalline hafnia", "design": {"dopant": "Ti", "codopant": "Ta", "share": 25}, "added_cations_1e14_per_cm2": {"Ta": 1.81, "Ti": 5.44}, "method": "Learned potentials made this structure. NEP89 quenched the two films, and PET-MAD relaxed them, and then, with every mass set to 25 u, melted the middle of the stack at 5000 K, held it at 3200 K for 4.5 ps, cooled it to 1400 K in 9 ps and then to 100 K, and relaxed it. r²SCAN at 500 eV (PAW, Γ point, dipole correction) then relaxed it for up to 12 steps, towards 0.12 eV/Å. Atoms tagged 0 stayed where the potentials put them, and those tagged 2 moved as one body. The undoped stacks' and crystalline oxides' values were calculated beforehand in the DFT code, with the same PAW files. A threshold shift is the vacuum step of a blank, which is the same stack with a layer of HfO₂, less this stack's.", "check_against_measurements": "This method missed its check: for six elements, differences between mean shifts were 0.32 V off, where 0.25 was allowed and predicting no change gives 0.44. That supports a large change's direction, and not its size. The other quantities are unchecked. Measured with Ti alone, in other stacks: about +0.25 V for 1 nm of its oxide (Maeng et al., Applied Physics Letters 96, 082905, 2010).", "limits": "There is no silicon channel, gate metal or fixed charge, and the layer was put at the interface by hand. The potentials have no explicit long-range electrostatics. PET-MAD's energies favour large dipoles more than r²SCAN's do, so it probably exaggerates differences between layers. The slab's free faces can set its gap. The melt's height is fixed by an assumed volume for each oxide, which the added thickness mostly repeats.", "note": "This is one small glass. Its step scatters from glass to glass by 0.6 to 1.2 V, depending on the layer, so only the mean of many is a prediction. A state's shares are as the DFT code divides it among the atoms, and another division would give other shares.", "zero_of_the_shifts": "The blank only adds HfO₂ to HfO₂, which should shift nothing, yet its vacuum step lies 0.26 ± 0.05 V from that of the stack with no layer, for an unknown cause. So the zero of these shifts is unsure by about that much, and those from the blank were mostly more negative than the measured ones.", "threshold_shift_of_all_cells_V": {"mean": -0.002, "standard_error": 0.066, "cells": 128, "mean_from_the_stack_with_no_layer": 0.263}, "r2SCAN": {"vacuum_step_hafnia_less_silica_eV": -1.348, "slab_gap_eV": 3.66, "highest_filled_state_shares": {"O": 0.94, "Si": 0.01, "Hf": 0.03, "Ti": 0.03, "Ta": 0.0}, "lowest_empty_state_shares": {"O": 0.19, "Si": 0.01, "Hf": 0.01, "Ti": 0.79, "Ta": 0.0}, "threshold_shift_V": -0.279, "largest_force_left_eV_per_angstrom": 0.111, "dopants": {"Ta": {"effective_coordination_number": 5.45, "oxygen_bond_angstrom": 1.978, "share_of_its_oxygens_on_Si": 0.08, "share_of_its_oxygens_on_Hf": 0.83}, "Ti": {"effective_coordination_number": 4.18, "oxygen_bond_angstrom": 1.856, "share_of_its_oxygens_on_Si": 0.55, "share_of_its_oxygens_on_Hf": 0.32}}, "Si_O_Si_bridges": 41, "oxygens_on_one_Si": 14, "O_O_bonds": 0}, "structure_from_the_learned_potentials": {"cell_angstrom": [10.5, 10.5, 29.0], "elements": "O O O Si O Si Si Si O O O O O O Si O Si Si O O O O O O Si O Si O O Si Si Si O Si O O O Si Si O O O O O O O O Si O O O Si O Si O O O O O O Si O Si O Si O Si O Si O Si O O O O O O O Hf O O O O O O Hf Hf Hf O Hf O Hf O O Hf O O O O O O O O O O Hf O O Hf O O O O Hf O Hf Hf O O O O Hf O Hf O O Hf O O O Hf Hf O O Hf Hf Hf Hf O Hf Hf O O Hf O O O O O O Ti O O O Ti Ti O Ta O O O Ti Ti Ta Ti O O O O", "tags": "1010001111111110011110001100010101011111001110111010111000000010011100001121121121221222111112221212112112221122111122222121122111112122222122211111111111111111111111111", "positions_angstrom": [[5.919, 6.065, 14.227], [4.009, 0.845, 5.641], [5.803, 7.583, 11.668], [4.506, 9.771, 5.756], [3.148, 3.468, 6.108], [2.521, 4.906, 6.704], [1.768, 1.545, 13.216], [8.265, 3.067, 8.733], [4.589, 9.905, 12.097], [8.272, 3.21, 10.327], [6.713, 0.08, 14.928], [1.143, 6.512, 11.277], [2.35, 8.264, 16.529], [7.016, 4.982, 11.871], [5.16, 0.759, 15.031], [4.399, 2.02, 8.001], [7.486, 9.611, 5.947], [5.301, 3.024, 8.999], [5.078, 4.557, 16.546], [2.468, 8.76, 11.259], [9.557, 7.453, 12.712], [7.993, 0.663, 5.806], [10.472, 0.589, 6.19], [8.596, 8.468, 5.533], [5.865, 9.181, 11.395], [5.36, 4.696, 9.264], [9.773, 7.464, 6.088], [3.448, 8.718, 5.044], [9.188, 4.302, 8.218], [3.166, 9.298, 12.602], [3.411, 1.947, 6.703], [8.436, 4.462, 11.334], [0.634, 7.739, 5.199], [9.472, 4.491, 15.489], [2.069, 1.305, 7.361], [3.354, 7.951, 13.532], [0.224, 1.591, 12.699], [10.068, 6.978, 11.278], [9.466, 2.4, 13.281], [2.717, 2.337, 12.165], [2.666, 6.396, 5.996], [0.243, 10.16, 8.586], [9.887, 8.233, 10.245], [5.122, 2.448, 10.512], [9.925, 0.678, 16.522], [9.349, 5.873, 6.016], [5.926, 9.628, 9.82], [2.278, 7.363, 10.496], [1.69, 7.827, 9.071], [8.902, 1.745, 8.084], [6.736, 2.922, 8.26], [9.834, 4.478, 6.729], [3.658, 6.554, 10.227], [7.715, 10.383, 13.592], [2.274, 0.006, 13.2], [1.863, 9.152, 6.884], [10.144, 7.732, 7.665], [6.03, 9.548, 5.174], [9.42, 3.087, 5.924], [0.948, 4.583, 6.878], [9.185, 1.55, 6.484], [3.348, 5.159, 8.062], [4.535, 6.051, 8.94], [7.209, 9.273, 7.51], [2.166, 7.961, 5.77], [7.898, 4.684, 15.901], [0.233, 8.546, 8.907], [8.238, 1.362, 13.237], [1.078, 0.036, 7.246], [4.611, 9.432, 7.353], [5.838, 8.989, 8.308], [5.655, 7.423, 8.696], [9.64, 2.952, 14.81], [3.159, 7.788, 20.07], [1.715, 4.323, 23.903], [7.458, 7.491, 16.04], [8.864, 6.041, 18.347], [4.154, 0.814, 23.953], [9.88, 0.82, 18.709], [0.64, 4.244, 20.268], [1.75, 2.576, 21.947], [3.492, 2.687, 18.333], [1.714, 0.823, 23.9], [6.967, 7.817, 23.904], [10.477, 4.066, 16.695], [5.592, 4.317, 22.43], [0.344, 4.32, 22.428], [8.26, 6.066, 23.528], [3.105, 4.406, 20.107], [7.364, 2.576, 19.884], [6.303, 9.36, 17.954], [4.699, 7.829, 18.485], [8.408, 4.341, 20.13], [4.157, 4.316, 23.954], [5.592, 0.815, 22.431], [9.405, 0.819, 23.956], [8.733, 9.594, 18.328], [1.752, 9.568, 21.946], [6.024, 2.649, 18.471], [9.408, 4.318, 23.953], [4.886, 7.398, 16.364], [0.689, 7.79, 20.319], [9.723, 2.571, 22.138], [0.652, 0.817, 20.307], [4.439, 4.504, 12.425], [8.258, 9.566, 23.529], [9.728, 9.571, 22.14], [4.475, 2.566, 22.14], [7.244, 9.56, 19.825], [5.869, 7.852, 20.204], [7.002, 6.068, 21.945], [9.726, 6.068, 22.134], [9.821, 8.29, 16.559], [7.354, 6.067, 19.85], [8.442, 7.833, 20.067], [2.08, 2.577, 19.841], [8.257, 2.568, 23.531], [4.477, 9.565, 22.138], [7.003, 9.562, 21.947], [6.966, 4.32, 23.901], [1.716, 7.816, 23.897], [4.657, 1.012, 18.463], [1.753, 6.064, 21.941], [9.958, 7.748, 18.663], [8.852, 2.572, 18.438], [4.477, 6.066, 22.138], [0.341, 0.821, 22.43], [1.71, 2.298, 14.649], [8.398, 0.773, 20.137], [5.863, 4.452, 20.284], [2.173, 9.615, 19.863], [4.706, 4.314, 18.55], [9.408, 7.816, 23.95], [1.885, 0.546, 16.383], [0.344, 7.817, 22.425], [5.595, 7.815, 22.431], [3.008, 6.065, 23.526], [3.007, 2.567, 23.529], [4.157, 7.815, 23.954], [9.925, 4.335, 18.658], [3.008, 9.564, 23.528], [7.0, 2.566, 21.948], [6.964, 0.816, 23.901], [7.878, 9.288, 16.451], [3.56, 6.09, 18.424], [6.184, 6.123, 18.189], [4.258, 9.912, 14.953], [0.782, 9.523, 18.367], [9.235, 3.809, 12.56], [0.87, 2.316, 18.198], [0.985, 9.472, 16.328], [0.874, 6.101, 18.471], [0.774, 8.708, 14.573], [3.172, 0.889, 20.059], [4.462, 2.722, 12.228], [5.625, 5.915, 12.467], [5.029, 1.255, 16.517], [6.343, 5.822, 16.066], [9.231, 5.71, 10.723], [7.131, 9.776, 12.236], [5.868, 0.69, 20.178], [0.732, 1.995, 16.223], [3.685, 8.262, 15.319], [2.167, 6.109, 19.846], [9.833, 7.716, 14.508], [5.017, 1.78, 13.775], [3.745, 9.618, 18.44], [9.976, 5.859, 14.82], [8.67, 9.365, 14.421]]}, "structure_after_r2SCAN": {"cell_angstrom": [10.5, 10.5, 29.0], "elements": "O O O Si O Si Si Si O O O O O O Si O Si Si O O O O O O Si O Si O O Si Si Si O Si O O O Si Si O O O O O O O O Si O O O Si O Si O O O O O O Si O Si O Si O Si O Si O Si O O O O O O O Hf O O O O O O Hf Hf Hf O Hf O Hf O O Hf O O O O O O O O O O Hf O O Hf O O O O Hf O Hf Hf O O O O Hf O Hf O O Hf O O O Hf Hf O O Hf Hf Hf Hf O Hf Hf O O Hf O O O O O O Ti O O O Ti Ti O Ta O O O Ti Ti Ta Ti O O O O", "tags": "1010001111111110011110001100010101011111001110111010111000000010011100001121121121221222111112221212112112221122111122222121122111112122222122211111111111111111111111111", "positions_angstrom": [[6.212, 6.257, 14.264], [4.009, 0.845, 5.641], [5.99, 7.637, 11.64], [4.506, 9.771, 5.756], [3.148, 3.468, 6.108], [2.521, 4.906, 6.704], [2.042, 1.663, 13.217], [8.277, 3.067, 8.738], [4.794, 9.976, 12.093], [8.328, 3.232, 10.331], [6.994, 0.189, 14.908], [1.206, 6.612, 11.338], [2.696, 8.389, 16.477], [7.165, 4.968, 11.934], [5.463, 0.898, 15.031], [4.399, 2.02, 8.001], [7.486, 9.611, 5.947], [5.324, 3.037, 8.983], [5.492, 4.72, 16.581], [2.628, 8.815, 11.302], [9.618, 7.493, 12.756], [7.993, 0.663, 5.806], [10.472, 0.589, 6.19], [8.596, 8.468, 5.533], [6.057, 9.242, 11.393], [5.376, 4.71, 9.229], [9.773, 7.464, 6.088], [3.448, 8.718, 5.044], [9.188, 4.302, 8.218], [3.376, 9.383, 12.609], [3.411, 1.947, 6.703], [8.57, 4.483, 11.323], [0.634, 7.739, 5.199], [9.827, 4.629, 15.482], [2.069, 1.305, 7.361], [3.634, 8.068, 13.564], [0.491, 1.691, 12.74], [10.123, 7.032, 11.312], [9.716, 2.503, 13.275], [2.959, 2.469, 12.156], [2.666, 6.396, 5.996], [0.243, 10.16, 8.586], [9.906, 8.265, 10.264], [5.242, 2.506, 10.519], [10.284, 0.841, 16.526], [9.349, 5.873, 6.016], [6.029, 9.648, 9.806], [2.339, 7.436, 10.528], [1.712, 7.893, 9.114], [8.902, 1.745, 8.084], [6.755, 2.935, 8.243], [9.834, 4.478, 6.729], [3.68, 6.581, 10.22], [7.975, 10.474, 13.568], [2.537, 0.125, 13.22], [1.863, 9.152, 6.884], [10.144, 7.732, 7.665], [6.03, 9.548, 5.174], [9.42, 3.087, 5.924], [0.948, 4.583, 6.878], [9.185, 1.55, 6.484], [3.348, 5.159, 8.062], [4.538, 6.061, 8.938], [7.209, 9.273, 7.51], [2.166, 7.961, 5.77], [8.263, 4.867, 15.889], [0.235, 8.554, 8.913], [8.495, 1.457, 13.214], [1.078, 0.036, 7.246], [4.611, 9.432, 7.353], [5.838, 8.989, 8.308], [5.655, 7.423, 8.696], [9.933, 3.101, 14.784], [3.65, 7.949, 20.097], [2.246, 4.484, 23.922], [7.87, 7.677, 16.062], [9.334, 6.197, 18.349], [4.685, 0.975, 23.972], [10.349, 0.962, 18.735], [1.143, 4.397, 20.272], [2.282, 2.738, 21.965], [3.962, 2.844, 18.357], [2.245, 0.984, 23.918], [7.498, 7.979, 23.922], [10.832, 4.19, 16.683], [6.123, 4.479, 22.448], [0.875, 4.481, 22.446], [8.791, 6.228, 23.546], [3.604, 4.566, 20.134], [7.842, 2.736, 19.895], [6.733, 9.573, 17.988], [5.164, 7.998, 18.528], [8.909, 4.505, 20.143], [4.688, 4.477, 23.972], [6.123, 0.977, 22.45], [9.936, 0.98, 23.974], [9.175, 9.758, 18.342], [2.284, 9.729, 21.964], [6.492, 2.791, 18.481], [9.939, 4.479, 23.972], [5.291, 7.57, 16.426], [1.184, 7.955, 20.319], [10.254, 2.732, 22.156], [1.149, 0.976, 20.314], [4.61, 4.663, 12.476], [8.789, 9.727, 23.548], [10.259, 9.732, 22.158], [5.006, 2.727, 22.159], [7.727, 9.728, 19.853], [6.368, 8.016, 20.23], [7.533, 6.23, 21.963], [10.257, 6.23, 22.153], [10.213, 8.46, 16.558], [7.844, 6.227, 19.857], [8.938, 7.997, 20.078], [2.56, 2.731, 19.842], [8.788, 2.729, 23.549], [5.008, 9.726, 22.156], [7.534, 9.724, 21.965], [7.498, 4.481, 23.919], [2.247, 7.978, 23.916], [5.128, 1.154, 18.483], [2.284, 6.226, 21.96], [10.42, 7.908, 18.667], [9.322, 2.719, 18.474], [5.008, 6.227, 22.156], [0.872, 0.983, 22.449], [2.036, 2.447, 14.638], [8.897, 0.929, 20.172], [6.378, 4.605, 20.295], [2.64, 9.77, 19.857], [5.175, 4.465, 18.582], [9.939, 7.978, 23.969], [2.232, 0.672, 16.331], [0.875, 7.978, 22.444], [6.126, 7.977, 22.449], [3.539, 6.226, 23.544], [3.538, 2.729, 23.547], [4.688, 7.976, 23.973], [10.395, 4.491, 18.673], [3.539, 9.726, 23.546], [7.531, 2.728, 21.966], [7.495, 0.978, 23.919], [8.276, 9.48, 16.468], [4.028, 6.253, 18.448], [6.644, 6.292, 18.211], [4.542, 10.059, 14.979], [1.228, 9.684, 18.358], [9.472, 3.874, 12.498], [1.334, 2.46, 18.189], [1.346, 9.598, 16.268], [1.342, 6.252, 18.486], [1.06, 8.823, 14.513], [3.66, 1.038, 20.064], [4.689, 2.873, 12.246], [5.842, 6.014, 12.524], [5.383, 1.411, 16.517], [6.719, 6.012, 16.089], [9.315, 5.762, 10.712], [7.336, 9.836, 12.241], [6.364, 0.854, 20.208], [1.092, 2.138, 16.216], [4.071, 8.376, 15.33], [2.644, 6.264, 19.856], [10.115, 7.831, 14.505], [5.285, 1.909, 13.768], [4.166, 9.761, 18.425], [10.375, 5.99, 14.834], [8.998, 9.534, 14.414]]}, "run_times": ["melt and quench of 2 cells with the learned potential PET-MAD, 64 runs (169 atoms): 2,321 to 8,262 s each on 4 vCPUs (AMD EPYC, Intel Xeon).", "r²SCAN relaxation, 128 runs (169 atoms): 108 to 1,834 s each on 16 vCPUs (AMD EPYC, Intel Xeon).", "HSE06 single point, 4 runs (169 atoms): 456 to 996 s each on 16 vCPUs (AMD EPYC, Intel Xeon)."]}